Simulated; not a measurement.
{"formula": "C6H11N3O3", "space_group": "P2_1", "property": "effective masses", "method": {"name": "r²SCAN+rVV10 without spin–orbit coupling or phonons, as the bare bands' conductivity masses, averaged over each edge's carriers at 300 K", "program": "The DFT code and BoltzTraP2 26.3.1"}, "notes": ["A carrier's mass is the harmonic mean over directions.", "The distance to the next band is the least at one k-point, among the states within 0.1 eV of the edge.", "Coordinates of k are in the reciprocal axes of the conventional cell.", "The remaining notes are on the crystal's structure and ground state.", "In a crystal of molecules, the gap in r²SCAN+rVV10 was typically 35 to 45% narrower than by G₀W₀ in our tests."], "values": {"electron_mass_mₑ": 3.1, "electron_masses_by_direction_mₑ": {"along b": 2.4, "at 12° from the normal to the ab plane": 3.0, "at 12° from a": 4.9}, "electron_density_of_states_mass_mₑ": 2.9, "effective_density_of_conduction_states_at_300_K_per_cm3": 1.2e+20, "conduction_bottom_at": "Γ", "distance_to_the_next_conduction_band_eV": 0.09, "hole_mass_mₑ": 3.8, "hole_masses_by_direction_mₑ": {"at 5° from a": 1.9, "at 5° from the normal to the ab plane": 5.1, "along b": 18}, "hole_density_of_states_mass_mₑ": 4.6, "effective_density_of_valence_states_at_300_K_per_cm3": 2.5e+20, "valence_top_at": "zone-boundary point k = (0.5, 0, 0)", "distance_to_the_next_valence_band_eV": 0.0}, "structure": {"cell": {"a": 4.702, "b": 10.536, "c": 8.358, "beta": 99.34}, "sites": [["C", "2a", 0.0184, 0, 0.3872], ["C", "2a", 0.1157, 0.009, 0.2222], ["C", "2a", 0.2446, 0.0986, 0.7468], ["C", "2a", 0.3353, 0.8485, 0.5485], ["C", "2a", 0.3758, 0.2079, 0.8465], ["C", "2a", 0.4477, 0.3238, 0.303], ["H", "2a", 0.0475, 0.5303, 1.0178], ["H", "2a", 0.0738, 0.5908, 0.5841], ["H", "2a", 0.15, 0.4282, 0.617], ["H", "2a", 0.3044, 0.5173, 0.8846], ["H", "2a", 0.2465, 0.3747, 0.3068], ["H", "2a", 0.21, 0.2803, 0.8463], ["H", "2a", 0.4117, 0.2221, 0.2921], ["H", "2a", 0.4386, 0.7486, 0.1975], ["H", "2a", 0.4367, 0.1757, 0.9715], ["H", "2a", 0.4674, 0.6212, 0.4161], ["H", "2a", 0.5296, 0.358, 0.1956], ["O", "2a", 0.0386, 0.0375, 0.78], ["O", "2a", 0.2258, 0.7634, 0.4566], ["O", "2a", 0.3748, 0.0088, 0.2114], ["N", "2a", 0.0961, 0.5202, 0.9034], ["N", "2a", 0.2542, 0.9708, 0.5159], ["N", "2a", 0.3696, 0.0679, 0.6169]], "relaxed_in": "r²SCAN+rVV10", "starting_structure": "a measured one from the Crystallography Open Database"}, "ground_state": {"method": "r²SCAN+rVV10", "program": "dft", "energy_above_hull_meV_per_atom": 164, "magnetic_order": "none"}, "notes_on_the_results": {"notes": ["The remaining notes are on the crystal's structure and ground state.", "Its volume ends 6% smaller than in the measured structure from which it began. The calculation leaves out thermal and zero-point expansion."], "on_the_method": {"known_error": "We have no test on crystals of molecules or on bands as narrow as its electrons' and holes', whose masses depend strongly on the functional, and whose real carriers often hop as small polarons."}}, "run_times": {"this_property": ["r²SCAN+rVV10 single point with band energies, 5 runs (46 atoms, 36 k-points): from 19 s (bands at 50 k-points) to 47 s (bands at 320 k-points) on 16 vCPUs (AMD EPYC), summing to 2.7 min.", "BoltzTraP2, band interpolation and Boltzmann transport (46 atoms, 9 bands, 379 irreducible k-points): 5 s on 4 vCPUs (AMD EPYC).", "Together these used 43 vCPU-minutes."]}}